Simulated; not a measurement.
{"formula": "Rb3Co(NO3)Cl4", "space_group": "Pnma", "property": "orbital make-up of the electronic states", "method": {"name": "r²SCAN+U (U = 2.3 eV on Co), with Löwdin's projections of the states", "program": "our DFT code", "known_error": "In our tests on eleven compounds of Cr to Ni, VASP's U, which acts on other orbitals than our DFT code's, gave the d states 1 to 9 points more of the valence edge, in one made the lowest empty state another band's, and moved the d states' centre up by up to 0.4 eV and the anion's p down by up to 0.6 in the five where those were compared, while another choice of orbitals often changes a share by 10 to 60% of itself."}, "notes": ["Our DFT code projects the states on free atoms' orbitals, made orthogonal by Löwdin's method, and our own script averages over energy, so counts and shares are approximate.", "A shell's centre is the mean energy of the middle 80% of its filled states, over all its element's atoms, and its marks are the means around their 10% and 90% points. Its count includes its share of the bonds, so a formally empty shell has one too.", "What a shell has below the lowest energy that is counted, as in the 2s bands of N, O and F, is left out, so its count can be short.", "Energies are from the valence-band top, and states are counted down to −12 eV, or −17 for Rb 4p. A shell may have gaps between its marks, so its centre is a mean and needn't be a level. Weight in a distant band can pull a mark far out, and the centre too.", "The U lowers the filled states of the shell that it acts on and raises the empty ones, so these figures depend on its size.", "The shares of the highest filled and the lowest empty state are means over any states that are degenerate with them. Those within 0.3 eV can differ, since a flatter band nearby can outweigh that state.", "The rest of the states lies in shells that aren't named, such as most elements' outer s, or in no orbital, as between the atoms. Most metals' empty p shells aren't projected on, so their neighbours' counts and shares take in part of that weight.", "These states are calculated without spin–orbit coupling, which would split Rb 4p.", "The remaining notes are on the crystal's structure and ground state.", "In our tests on five chlorides and bromides, the gap in r²SCAN with a U was up to 1.5 eV too narrow.", "r²SCAN+U can choose the wrong magnetic order, or give one to a crystal that really has none."], "caution": "The crystal's structure or ground state is in some doubt; see the notes after the results.", "values": {"filled_shells": {"Rb 4p": {"electrons_per_atom": 6.0, "centre_eV": -8.93, "lower_mark_eV": -9.1, "upper_mark_eV": -8.6}, "Co 3d": {"electrons_per_atom": 7.2, "centre_eV": -2.88, "lower_mark_eV": -4.6, "upper_mark_eV": -0.4}, "N 2p": {"electrons_per_atom": 1.8, "centre_eV": -7.58, "lower_mark_eV": -8.2, "upper_mark_eV": -7.1}, "Cl 3p": {"electrons_per_atom": 5.7, "centre_eV": -1.71, "lower_mark_eV": -3.2, "upper_mark_eV": -0.7}, "O 2p": {"electrons_per_atom": 4.5, "centre_eV": -2.97, "lower_mark_eV": -8.1, "upper_mark_eV": -0.3}}, "shares_within_0.3_eV_of_the_valence_band_top_percent": {"O 2p": 65, "Co 3d": 18, "Cl 3p": 16, "the rest": 1}, "shares_within_0.3_eV_of_the_conduction_band_bottom_percent": {"Co 3d": 84, "Cl 3p": 10, "the rest": 6}, "shares_of_the_highest_filled_state_percent": {"O 2p": 98, "Cl 3p": 1}, "shares_of_the_lowest_empty_state_percent": {"Co 3d": 84, "Cl 3p": 10, "the rest": 6}}, "structure": {"cell": {"a": 9.376, "b": 10.111, "c": 12.509}, "sites": [["Rb", "4c", 0.0842, 0.25, 0.0336], ["Rb", "8d", 0.1194, 0.5051, 0.3197], ["Co", "4c", 0.1787, 0.25, 0.5905], ["N", "4c", 0.3405, 0.25, 0.2732], ["Cl", "4c", 0.1232, 0.25, 0.7689], ["Cl", "4c", 0.4708, 0.25, 0.005], ["Cl", "8d", 0.197, 0.563, 0.0536], ["O", "4c", 0.2147, 0.25, 0.239], ["O", "8d", 0.0981, 0.6425, 0.7916]], "relaxed_in": "r²SCAN+U (U = 2.3 eV on Co)", "starting_structure": "a measured one from the Crystallography Open Database"}, "ground_state": {"method": "r²SCAN+U", "program": "our DFT code", "energy_above_hull_meV_per_atom": 0, "magnetic_order": "antiferromagnetic", "kind_of_order_is_decided_in_this_method": false}, "notes_on_the_results": {"notes": ["The highest energy at which Rb 4p holds most of the states is −8.51 eV, and the next band begins 0.70 eV above that.", "The remaining notes are on the crystal's structure and ground state.", "The magnetic order is undecided, since the lowest states are too close to rank with confidence.", "The electrons with a U may settle in several states, and this is the lowest that a search found in this cell."]}, "run_times": {"this_property": ["Our DFT code, r²SCAN+U single point with density of states (48 atoms, 3×3×3 k-mesh, 180-point k-mesh for the density of states, spin-polarised): 12 min on 16 vCPUs (AMD EPYC)."]}}